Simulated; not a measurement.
{"formula": "Fe3Ni4", "space_group": "I4/mmm", "property": "magnetic ground state among collinear orders", "method": {"name": "r²SCAN", "program": "dft", "known_error": "On metals of V to Ni other than oxides and halides in our tests, it told rightly whether a magnet has a net moment or is an antiferromagnet in 82 of 96, made strong magnets' net moments 14% too large on average, and gave moments to 13 of 22 that have no magnetic order. Its competing phases and elements may have used any of our builds. Put on one zero, their energies agreed within 0.13 meV per atom in nine of ten, but about one magnetic run in fifty ended in another state."}, "notes": ["The moments are spins alone, and a site's is that within a sphere whose radius is about 0.4 of its atom's shortest bond.", "A label such as Fe1 counts that element's sites, in the structure's order.", "Moments that are too large can reverse the polarisation's sign, as they do in iron.", "r²SCAN puts the magnetic metals Cr, Fe and Co too low in energy beside many of their compounds, so one that has been made can seem unstable, most of all where that element is among its competing phases.", "In our tests r²SCAN made most magnetic metals' net moments too large, a few by over half. A weak moment can be several times too large, and even a large one may not be real."], "caution": "Some of these results are doubtful; see the notes after them.", "structure": {"cell": {"a": 2.864, "c": 19.102}, "sites": [["Fe", "2a", 0, 0, 0], ["Fe", "4e", 0, 0, 0.2892], ["Ni", "4e", 0, 0, 0.1429], ["Ni", "4e", 0, 0, 0.4316]], "relaxed_in": "r²SCAN", "starting_structure": "a calculated one from the Alexandria database"}, "values": {"magnetic_order": "ferromagnetic", "kind_of_order_is_decided_in_this_method": true, "net_moment_μB_per_formula_unit": 11.37, "magnetisation_T": 1.69, "site_moments_μB": {"Fe1": 3.1, "Fe2": 2.99, "Ni1": 0.74, "Ni2": 0.69}, "spin_polarisation_at_fermi_level_percent": -62, "list_of_orders": [{"order": "parallel spins", "energy_meV_per_magnetic_atom": 0}, {"order": "spins opposed in none of the Fe2–Fe2 pairs at 2.52 Å and all of the Fe1–Fe2 pairs at 4.52 Å", "energy_meV_per_magnetic_atom": 9.9}, {"order": "spins opposed in 1/4 of the Fe2–Fe2 pairs at 2.52 Å and 1/4 of the Fe1–Fe2 pairs at 4.52 Å", "energy_meV_per_magnetic_atom": 79}, {"order": "spins opposed in all of the Fe2–Fe2 pairs at 2.52 Å and none of the Fe1–Fe2 pairs at 4.52 Å", "energy_meV_per_magnetic_atom": 103}]}, "ground_state": {"method": "r²SCAN", "program": "dft", "energy_above_hull_meV_per_atom": 84}, "notes_on_the_results": {"notes": ["By their coarse meshes of k-points, the list's energies can be several meV off.", "The polarisation is averaged over about 0.1 eV, and is negative since it favours the minority spin.", "In a separate calculation of its elastic constants at 0 K, a strain lowered the structure's energy, so it came out mechanically unstable. These values are for it undistorted.", "Another structure of this formula, one from Alexandria in space group Immm, lies 62 meV per atom below the crystal.", "This is the lowest state found from 13 collinear starts. The list's distances and energies, per Fe or Ni atom, are from rougher runs with fewer k-points, on the structure relaxed from parallel spins. With the two compared states relaxed and with the full k-points, the best other state lies 8.1 meV per Fe or Ni atom higher. The list leaves out further states, from +110 up."]}}